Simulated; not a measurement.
{"formula": "V5As", "space_group": "Cmmm", "property": "electric field gradients and quadrupole couplings", "method": {"name": "r²SCAN", "program": "dft", "known_error": "In our tests on 74 crystals, none a known magnet or with a U, 83 quadrupole couplings lay typically 10% from the measured ones, but small ones can be far off, and in four salts with nearly degenerate d orbitals Fe's Mössbauer splittings were mostly 1.6 to 3 times too large."}, "notes": ["The gradients are for atoms at rest. Vzz is the tensor's principal value of largest size. A coupling is the size of eQVzz/h, for the isotope's tabulated quadrupole moment Q (Stone, IAEA, INDC(NDS)-0833, 2021). A site's number counts its element's sites in the structure's order.", "The gradients are those of the magnetic state, whose order, uneven filling of the orbitals or slight distortion can give a site a gradient or an asymmetry that the structure's symmetry forbids. Where it makes a site's atoms differ, the largest is given. An NQR line leaves out the hyperfine field of that order, which would split it."], "caution": "Some of these results are doubtful; see the notes after them.", "values": {"sites": {"V1": {"Vzz_1e21_V_per_m2": -6.99, "asymmetry": 0.05, "isotope": "51V", "quadrupole_coupling_size_MHz": 8.79, "highest_NQR_line_MHz": 1.88}, "V2": {"Vzz_1e21_V_per_m2": -5.12, "asymmetry": 0.02, "isotope": "51V", "quadrupole_coupling_size_MHz": 6.44, "highest_NQR_line_MHz": 1.38}, "V3": {"Vzz_1e21_V_per_m2": -2.69, "asymmetry": 0.12, "isotope": "51V", "quadrupole_coupling_size_MHz": 3.38, "highest_NQR_line_MHz": 0.723}, "As": {"Vzz_1e21_V_per_m2": -2.05, "asymmetry": 0.21, "Vzz_axis": "along c", "isotope": "75As", "quadrupole_coupling_size_MHz": 15.4, "highest_NQR_line_MHz": 7.77}}}, "structure": {"cell": {"a": 4.095, "b": 12.174, "c": 3.199}, "sites": [["V", "2a", 0, 0, 0], ["V", "4i", 0, 0.3306, 0], ["V", "4j", 0, 0.1613, 0.5], ["As", "2c", 0.5, 0, 0.5]], "relaxed_in": "r²SCAN", "starting_structure": "a calculated one from the Alexandria database"}, "ground_state": {"method": "r²SCAN", "program": "dft", "energy_above_hull_meV_per_atom": 74, "magnetic_order": "ferromagnetic"}, "notes_on_the_results": {"notes": ["By Löwdin's projections, As's p orbital along the axis of Vzz holds 1.28 electrons, and the two across it 1.33 each on average. These counts move charge from anions to cations, so they compare only between sites with like neighbours, and to about 0.03 electron. In our tests an imbalance of under 0.2 electron followed the gradient poorly.", "At V1, V2 and V3, a coarser mesh of k-points may change the gradient by up to a quarter, or by 0.04 × 10²¹ V/m² where it is small.", "The remaining notes are on the crystal's structure and ground state.", "DFT often gives a metal weak moments that the real one lacks, so this one's may not be real."]}, "run_times": {"this_property": ["r²SCAN single point with electric field gradients, 2 runs (6 atoms, spin-polarised): 31 s (2,304 k-points) and 72 s (5,100 k-points) on 16 vCPUs (AMD EPYC).", "r²SCAN single point (6 atoms, 1,080 k-points, spin-polarised): 73 s on 4 vCPUs (AMD EPYC).", "Together these used 32 vCPU-minutes."]}}